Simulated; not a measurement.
{"subject": "A step of wet etching: the Si–H bond of Si(OSiH₃)₃–H, attacked in water by H₂O₂ with F⁻, as an oxidant, with 3 further water molecules", "context": "The cluster is a free molecule that stands for one site of silicon's native oxide, with no lattice to hold it. The etchant is met in buffered HF with H₂O₂. Clusters and etchants are crossed systematically, so this needn't be a workable etch, and one step's rate isn't a film's etch rate.", "cluster_smiles": "[SiH3]O[Si:1](O[SiH3])(O[SiH3])[H:2]", "etchant_smiles": "[OH:3][OH:4].[F-]", "numbered_atoms": "1 is the centre, 2 leaves it, and 3 or an atom like it attacks, and parts from 4. Protons on N, O, S and halogens are free to move, so the names are of the starting forms.", "total_charge": -1, "method": {"search": "A learned potential (OrbMol-v2), with a correction for the solvent that we fitted to DFT, searched at random for the complexes, intermediates and saddles, with protons passing directly or by way of the other molecules. It kept only paths on which the named etchant breaks the named bond, though a water may bind the centre too, and which leave the cluster's other bonds whole. So an attack by another of the molecules, on another bond or on a capping group may be faster. Most of that search ran on a quicker network that we taught to copy the potential, which then refined the lowest. All structures are closed shells, so no path by way of radicals, or of the solid's own electrons and holes, was searched.", "structures_and_vibrations": "B3LYP-D4 in PySCF, in a C-PCM continuum of water with SMD's radii (but at least 2 Å for metals), then converged the lowest candidates, followed each saddle downhill to both its ends by relaxations in short steps, and gave the vibrations, by differences of its forces. Its basis is def2-SVP on H to F, and def2-TZVP on heavier atoms without the main groups' f functions, with diffuse functions on N, chalcogens and halogens. Every structure, vibration and energy here is from DFT or beyond. ", "energies": "Final energies are single points by PySCF, in the def2-TZVPD basis with density fitting, in SMD's continuum of water at 25 °C, with SMD18's radii for Br and I and at least 2 Å for each metal. Elements past Kr have def2's scalar-relativistic core potentials, and there is no other relativity, no spin–orbit coupling and no counterpoise correction. The second continuum is C-PCM, with 1.2 times the van der Waals radii (1.32 Å for H, and at least 2.4 Å for metals) and no surface tensions. The values in a vacuum are on the same structures. There most ions with two or more negative charges don't bind their last electrons, which only the basis holds in. CCSD(T) is a composite estimate of its basis limit in a vacuum, with ωB97M-V's solvation energy added: Hartree–Fock in quadruple zeta, MP2's correlation extrapolated from triple and quadruple zeta (both by PySCF), and Psi4's DLPNO-CCSD(T) less its local MP2 in triple zeta, with its normal cut-offs, but for a tight one on pairs and looser ones on triples. The bases are jun-cc-pV(n+d)Z for H, B to F and Al to Cl, cc-pwCVnZ for the d block, and aug-cc-pwCVnZ less its highest diffuse shell for the heavier p block, with core potentials from Cu on. The d block's outer cores and the heavier p block's d shells are correlated, and other cores are frozen. On 14 small reactions of ours, the local approximation was 0.014 eV (0.6% of their mean size) from canonical CCSD(T) on average, and at most 0.04 eV (3%), and bound every complex a little too weakly.", "charges_and_bond_orders": "Charges, Wiberg's bond orders (both in intrinsic atomic orbitals) and frontier levels are ωB97M-V's in SMD. Atoms are numbered by their lines in that point's own structure, and angles are in degrees.", "free_energies": "A free energy adds to each method's energy the zero-point and thermal terms of a rigid rotor and harmonic oscillator, with Grimme's free-rotor entropy for soft modes, at 1 mol/L. Each state is the lowest arrangement that was found for it, with no symmetry number or entropy of conformers, so values are for one bond. Changes of conformer and of hydrogen bonds, the moves of protons away from an intermediate's centre or within the reactants' and products' complexes, and a metal's uptake of water are all taken to be fast.", "barriers_and_rates": "The barrier is the largest rise in free energy along the path, from the separate reactants, their complex, or any intermediate that is reached before that rise's top. B3LYP-D4, with estimated thermal terms, judges which minima off the path are so reached. But where such a minimum seemed deep enough to raise the barrier, and its way in lay within about 30 kJ/mol of that top, ωB97M-V at 25 °C settles it for all methods. Every method's barrier is along the path that is lowest by ωB97M-V, which needn't be its own lowest. Rates are Eyring's, with no tunnelling or recrossing. The continuum is that of pure water at 25 °C at every temperature, which is a rough stand-in for a hot or concentrated bath, and its own entropy is counted in the energy. Bringing molecules together costs a gas's entropy here, so a barrier from the separate reactants probably grows too fast with temperature, by roughly 15 kJ/mol in 100 K, and these rates give no reliable activation energy."}, "known_errors": "These calculations missed their check against measurements, in every method. On 31 measured rates of molecules in water, ωB97M-V's barriers are 13 kJ/mol (17%) off on average, which is over a hundredfold in rate. It orders 49 of 53 clearly different pairs of molecules' rates rightly, but its differences are about as far off as the measured ones are large. Against 19 etch rates of Si, Ge and their compounds, each taken as one site's barrier, it's 27 kJ/mol (30%) off, and orders only 16 of 21 clear pairs rightly, so it doesn't predict selectivities. Its 22 activation energies are 30 kJ/mol (51%) too low on average. No molecule tested an oxidation, fluoride's attack on Si, or any bond of Si or Ge but Si–O, and nothing tested HfO₂, ZrO₂, a low-k film or any III–V compound but AlN. For Si–Si and Si–H bonds, ωB97M-V's barriers are 4 kJ/mol (5%) off on average against five etch rates of silicon, in baths with no oxidant. In our oxidations by peroxides, ωB97M-V is on average 14 kJ/mol (about 12% of the barrier) above CCSD(T) at 100 highest saddles whose O–O is over 1.7 Å, by up to 49, but on average level with it at 292 shorter ones. So a barrier with a long O–O is probably too high, and its choice between two mechanisms with unlike O–O lengths is unreliable. The products' complex is the lowest oxidised form that was found, which may lie further steps beyond the last saddle. In our own tests, three new searches in place of the one, with an earlier and less thorough way of following them up, moved 102 barriers by 4 kJ/mol (6%) on average, 13 of them by over 10, and by at most 26. Converging and vibrating the structures again in a triple-zeta basis on every atom moved 21 smaller cases' barriers by 1.2 kJ/mol (1.4%) on average, and by at most 4. The forces leave out the grid's response. Adding it, on a finer grid, moved 34 structures' free energies by 0.3 kJ/mol on average (0.4% of a typical barrier), and by at most 3.", "separate_reactants": {"about": "The zero of every level is the cluster alone at 1 mol/L, and the etchant together with its waters at 1 mol/L, each in the continuum. That leaves out the coming together of F⁻ and H₂O₂ from a dilute bath, whose free energy is −6 kJ/mol by ωB97M-V at 1 mol/L, from three waters round each. The etchant's waters are arranged as in a further search, for forms with fewer hydrogen bonds, whose softer vibrations lower the free energy. ", "cluster": {"centre": "Si3", "centre's_charge": 1.69, "centre's_neighbours": [{"atoms": "Si3–H11", "group": "H, which leaves", "length_ang": 1.463, "bond_order": 0.85, "charge": -0.19}, {"atoms": "Si3–O2", "group": "O(Si)", "length_ang": 1.627, "bond_order": 0.73, "charge": -1.02, "hydrogen_bonds_accepted": 0, "angle_from_the_leaving_atom": 109}, {"atoms": "Si3–O4", "group": "O(Si)", "length_ang": 1.628, "bond_order": 0.73, "charge": -1.02, "hydrogen_bonds_accepted": 0, "angle_from_the_leaving_atom": 109}, {"atoms": "Si3–O6", "group": "O(Si)", "length_ang": 1.628, "bond_order": 0.73, "charge": -1.02, "hydrogen_bonds_accepted": 0, "angle_from_the_leaving_atom": 109}], "highest_filled_eV": -10.949, "lowest_empty_eV": 0.882}, "etchant_with_its_waters": {"molecules": "H₂O₂ + F⁻ + 3 H₂O", "highest_filled_eV": -10.671, "imaginary_modes_counted_as_real_per_cm": ["10i"]}}, "mechanism": "oxidation in several steps", "lowest_path_found": [{"point": "the reactants' complex", "molecules": "Si₄H₁₀O₃ + H₂O₂ + F⁻ + 3 H₂O", "free_energy_at_25_C_kJ_per_mol": {"ωB97M-V": 48.6, "PBE0-D3(BJ)": 48.2, "r²SCAN-D4": 41.5, "LC-ωPBE-D3(BJ)": 53.4, "ωB97M-V in C-PCM": 48.5}, "energy_without_thermal_terms_by_ωB97M-V_kJ_per_mol": -36.6, "centre": "Si3", "centre's_charge": 1.69, "centre's_neighbours": [{"atoms": "Si3–H8", "group": "H, which leaves", "length_ang": 1.469, "bond_order": 0.83, "charge": -0.21}, {"atoms": "Si3–O2", "group": "O(Si)", "length_ang": 1.63, "bond_order": 0.73, "charge": -1.01, "hydrogen_bonds_accepted": 1, "angle_from_the_leaving_atom": 110}, {"atoms": "Si3–O4", "group": "O(Si)", "length_ang": 1.614, "bond_order": 0.75, "charge": -1.01, "hydrogen_bonds_accepted": 0, "angle_from_the_leaving_atom": 111}, {"atoms": "Si3–O6", "group": "O(Si)", "length_ang": 1.633, "bond_order": 0.72, "charge": -1.01, "hydrogen_bonds_accepted": 1, "angle_from_the_leaving_atom": 110}]}, {"point": "saddle 1", "what": "Between the two ends of its descents, Si3–O9 forms and H24 moves from O9 to F11.", "unstable_mode_per_cm": "77i", "that_mode_mostly_changes": ["F11–H24", "Si3–O9", "O9–H24"], "free_energy_at_25_C_kJ_per_mol": {"ωB97M-V": 74.1, "PBE0-D3(BJ)": 73.9, "r²SCAN-D4": 63.1, "LC-ωPBE-D3(BJ)": 80.0, "ωB97M-V in C-PCM": 62.1}, "energy_without_thermal_terms_by_ωB97M-V_kJ_per_mol": -11.0, "centre": "Si3", "centre's_charge": 1.62, "centre's_neighbours": [{"atoms": "Si3–H8", "group": "H, which leaves", "length_ang": 1.474, "bond_order": 0.82, "charge": -0.21}, {"atoms": "Si3–O2", "group": "O(Si)", "length_ang": 1.711, "bond_order": 0.6, "charge": -1.04, "hydrogen_bonds_accepted": 0, "angle_from_the_leaving_atom": 95}, {"atoms": "Si3–O4", "group": "O(Si)", "length_ang": 1.668, "bond_order": 0.66, "charge": -1.0, "hydrogen_bonds_accepted": 1, "angle_from_the_leaving_atom": 119}, {"atoms": "Si3–O6", "group": "O(Si)", "length_ang": 1.65, "bond_order": 0.69, "charge": -1.01, "hydrogen_bonds_accepted": 0, "angle_from_the_leaving_atom": 125}, {"atoms": "Si3–O9", "group": "OH(O)", "length_ang": 2.018, "bond_order": 0.34, "charge": -0.42, "hydrogen_bonds_accepted": 0, "angle_from_the_leaving_atom": 76}], "other_changing_bonds": [{"atoms": "O9–H24", "length_ang": 1.131, "bond_order": 0.5}, {"atoms": "F11–H24", "length_ang": 1.225, "bond_order": 0.33}]}, {"point": "intermediate 1", "what": "an adduct", "molecules": "Si₄H₁₁O₅⁻ + HF + 3 H₂O", "free_energy_at_25_C_kJ_per_mol": {"ωB97M-V": 66.0, "PBE0-D3(BJ)": 66.2, "r²SCAN-D4": 54.3, "LC-ωPBE-D3(BJ)": 73.9, "ωB97M-V in C-PCM": 53.0}, "energy_without_thermal_terms_by_ωB97M-V_kJ_per_mol": -16.7, "centre": "Si3", "centre's_charge": 1.62, "centre's_neighbours": [{"atoms": "Si3–H8", "group": "H, which leaves", "length_ang": 1.483, "bond_order": 0.8, "charge": -0.23}, {"atoms": "Si3–O2", "group": "O(Si)", "length_ang": 1.74, "bond_order": 0.56, "charge": -1.04, "hydrogen_bonds_accepted": 0, "angle_from_the_leaving_atom": 93}, {"atoms": "Si3–O4", "group": "O(Si)", "length_ang": 1.682, "bond_order": 0.65, "charge": -1.0, "hydrogen_bonds_accepted": 1, "angle_from_the_leaving_atom": 120}, {"atoms": "Si3–O6", "group": "O(Si)", "length_ang": 1.661, "bond_order": 0.68, "charge": -1.01, "hydrogen_bonds_accepted": 0, "angle_from_the_leaving_atom": 125}, {"atoms": "Si3–O9", "group": "O(O)", "length_ang": 1.88, "bond_order": 0.44, "charge": -0.46, "hydrogen_bonds_accepted": 1, "angle_from_the_leaving_atom": 79}]}, {"point": "saddle 2", "what": "Between the two ends of its descents, H8–O9 forms, Si3–H8 breaks, O9–O10 breaks, H26 moves from O12 to O10 and H27 moves from F11 to O12.", "unstable_mode_per_cm": "671i", "that_mode_mostly_changes": ["H8–O9", "O9–O10"], "free_energy_at_25_C_kJ_per_mol": {"ωB97M-V": 130.9, "PBE0-D3(BJ)": 104.0, "r²SCAN-D4": 64.0, "LC-ωPBE-D3(BJ)": 151.7, "ωB97M-V in C-PCM": 121.6}, "energy_without_thermal_terms_by_ωB97M-V_kJ_per_mol": 51.4, "centre": "Si3", "centre's_charge": 1.71, "centre's_neighbours": [{"atoms": "Si3–H8", "group": "H, which leaves", "length_ang": 1.601, "bond_order": 0.49, "charge": -0.16}, {"atoms": "Si3–O2", "group": "O(Si)", "length_ang": 1.698, "bond_order": 0.61, "charge": -1.01, "hydrogen_bonds_accepted": 1, "angle_from_the_leaving_atom": 159}, {"atoms": "Si3–O4", "group": "O(Si)", "length_ang": 1.68, "bond_order": 0.62, "charge": -1.01, "hydrogen_bonds_accepted": 1, "angle_from_the_leaving_atom": 94}, {"atoms": "Si3–O6", "group": "O(Si)", "length_ang": 1.661, "bond_order": 0.67, "charge": -1.02, "hydrogen_bonds_accepted": 0, "angle_from_the_leaving_atom": 93}, {"atoms": "Si3–O9", "group": "O(O)", "length_ang": 1.683, "bond_order": 0.71, "charge": -0.58, "hydrogen_bonds_accepted": 0, "angle_from_the_leaving_atom": 62}], "other_changing_bonds": [{"atoms": "H8–O9", "length_ang": 1.692, "bond_order": 0.24}, {"atoms": "O9–O10", "length_ang": 1.732, "bond_order": 0.67}, {"atoms": "F11–H27", "length_ang": 1.124, "bond_order": 0.42}, {"atoms": "O12–H27", "length_ang": 1.229, "bond_order": 0.41}]}, {"point": "the products' complex", "molecules": "Si₄H₁₀O₄ + F⁻ + 4 H₂O", "free_energy_at_25_C_kJ_per_mol": {"ωB97M-V": -410.2, "PBE0-D3(BJ)": -408.7, "r²SCAN-D4": -415.0, "LC-ωPBE-D3(BJ)": -408.5, "ωB97M-V in C-PCM": -409.6}, "energy_without_thermal_terms_by_ωB97M-V_kJ_per_mol": -498.6, "centre": "Si3", "centre's_charge": 1.92, "centre's_neighbours": [{"atoms": "Si3–H8", "group": "H(O), which leaves", "length_ang": 2.996, "bond_order": 0, "charge": 0.38}, {"atoms": "Si3–O2", "group": "O(Si)", "length_ang": 1.618, "bond_order": 0.74, "charge": -1.01, "hydrogen_bonds_accepted": 0}, {"atoms": "Si3–O4", "group": "O(Si)", "length_ang": 1.633, "bond_order": 0.71, "charge": -1.01, "hydrogen_bonds_accepted": 1}, {"atoms": "Si3–O6", "group": "O(Si)", "length_ang": 1.637, "bond_order": 0.7, "charge": -1.01, "hydrogen_bonds_accepted": 0}, {"atoms": "Si3–O9", "group": "OH", "length_ang": 1.615, "bond_order": 0.8, "charge": -0.92, "hydrogen_bonds_accepted": 1}]}], "barrier": {"at_25_C_kJ_per_mol": {"ωB97M-V": 130.9, "PBE0-D3(BJ)": 104.0, "r²SCAN-D4": 64.0, "LC-ωPBE-D3(BJ)": 151.7, "ωB97M-V in C-PCM": 121.6}, "range_over_the_methods_kJ_per_mol": 87.7, "that_range_as_percent_of_ωB97M-V's_barrier": 67, "by_ωB97M-V_it_runs": "from the separate reactants to saddle 2", "its_parts_by_ωB97M-V_kJ_per_mol": {"energy_in_a_vacuum": -9.5, "the_continuum": 61.0, "zero_point_energy": 4.2, "thermal_enthalpy": -10.7, "minus_T_times_entropy": 85.9}, "the_same_rise_by_the_structures'_B3LYP-D4_kJ_per_mol": 106.6}, "rates": [{"celsius": 25, "barrier_by_ωB97M-V_kJ_per_mol": 130.9, "log10_of_the_rate_per_second_with_1_mol_per_L_of_etchant_with_its_parts_together": {"ωB97M-V": -10.1, "PBE0-D3(BJ)": -5.4, "r²SCAN-D4": 1.6, "LC-ωPBE-D3(BJ)": -13.8, "ωB97M-V in C-PCM": -8.5}}, {"celsius": 80, "barrier_by_ωB97M-V_kJ_per_mol": 145.5, "log10_of_the_rate_per_second_with_1_mol_per_L_of_etchant_with_its_parts_together": {"ωB97M-V": -8.7, "PBE0-D3(BJ)": -4.7, "r²SCAN-D4": 1.2, "LC-ωPBE-D3(BJ)": -11.7, "ωB97M-V in C-PCM": -7.3}}], "other_minima": [{"point": "intermediate 2", "what": "an adduct", "molecules": "Si₄H₁₀O₃F⁻ + H₂O₂ + 3 H₂O", "free_energy_at_25_C_kJ_per_mol": {"ωB97M-V": 34.7, "PBE0-D3(BJ)": 42.9, "r²SCAN-D4": 30.7, "LC-ωPBE-D3(BJ)": 45.7, "ωB97M-V in C-PCM": 29.0}, "energy_without_thermal_terms_by_ωB97M-V_kJ_per_mol": -61.5, "centre": "Si3", "centre's_charge": 1.63, "centre's_neighbours": [{"atoms": "Si3–H8", "group": "H, which leaves", "length_ang": 1.474, "bond_order": 0.82, "charge": -0.23}, {"atoms": "Si3–O2", "group": "O(Si)", "length_ang": 1.749, "bond_order": 0.55, "charge": -1.01, "hydrogen_bonds_accepted": 1, "angle_from_the_leaving_atom": 91}, {"atoms": "Si3–O4", "group": "O(Si)", "length_ang": 1.687, "bond_order": 0.65, "charge": -0.99, "hydrogen_bonds_accepted": 1, "angle_from_the_leaving_atom": 123}, {"atoms": "Si3–O6", "group": "O(Si)", "length_ang": 1.666, "bond_order": 0.69, "charge": -1.01, "hydrogen_bonds_accepted": 0, "angle_from_the_leaving_atom": 122}, {"atoms": "Si3–F11", "group": "F", "length_ang": 1.823, "bond_order": 0.4, "charge": -0.62, "hydrogen_bonds_accepted": 1, "angle_from_the_leaving_atom": 85}]}], "net_reaction": {"about": "That bond's reaction with the neutral reagent, between separate molecules in the continuum with no explicit water, each at 1 mol/L but for water, which is pure. The path's own products may differ from these, as by taking up water. Against eight measured equilibria, ωB97M-V's net reactions are 28 kJ/mol (109%) too favourable for the four in which HF replaces a borate's OH, and 6 (47%) off on average for the rest.", "smiles": "OO + [SiH3]O[SiH](O[SiH3])O[SiH3] >> O + O[Si](O[SiH3])(O[SiH3])O[SiH3]", "free_energy_at_25_C_kJ_per_mol": {"ωB97M-V": -442.8, "PBE0-D3(BJ)": -436.6, "r²SCAN-D4": -441.3, "LC-ωPBE-D3(BJ)": -443.6, "CCSD(T)": -454.7, "ωB97M-V in C-PCM": -440.8}, "energy_without_thermal_terms_by_ωB97M-V_kJ_per_mol": -461.3}, "other_saddles_or_held_points": {"about": "These are the structures' own B3LYP-D4 energies, with no thermal terms, above the reactants' complex. None is on the paths above.", "list": [{"between": ["the reactants' complex", "intermediate 2"], "is_a_saddle": true, "energy_kJ_per_mol": 14.2, "changing_bonds_ang": ["Si–F 2.31"]}]}, "starts_in_the_search": 7450, "series": ["Si–H, with SiH₃ or OSiH₃ on the centre, in which what changes is the number of OSiH₃ groups on the centre", "Si(OSiH₃)₃–H with each etchant"], "structures_ang": {"the separate cluster": ["Si 1.276 -0.475 -2.249", "O 0.045 0.480 -1.705", "Si -1.075 0.769 -0.561", "O -0.399 1.595 0.669", "Si 0.950 1.862 1.581", "O -1.669 -0.642 -0.009", "Si -1.509 -1.902 1.044", "H 1.302 -1.741 -1.478", "H 2.558 0.246 -2.074", "H 1.051 -0.760 -3.684", "H -2.163 1.560 -1.137", "H 2.108 1.162 0.973", "H 0.714 1.347 2.949", "H 1.207 3.319 1.628", "H -1.102 -3.111 0.291", "H -2.815 -2.134 1.702", "H -0.480 -1.574 2.061"], "the reactants' complex": ["Si -0.932 -2.115 2.211", "O -1.002 -0.526 1.742", "Si -0.138 0.849 1.604", "O -0.715 1.672 0.341", "Si -1.174 3.015 -0.490", "O 1.427 0.498 1.296", "Si 2.832 -0.149 1.893", "H -0.247 1.634 2.841", "O 0.597 -2.231 -0.770", "O 1.696 -2.063 -1.695", "F -1.390 -1.418 -2.129", "O 1.915 0.638 -1.630", "O -3.156 -0.536 -0.407", "O -0.299 0.647 -3.205", "H 0.476 -2.493 2.474", "H -1.727 -2.266 3.452", "H -1.510 -2.954 1.142", "H 0.007 3.602 -1.165", "H -2.185 2.621 -1.496", "H -1.756 4.003 0.450", "H 2.716 -0.307 3.362", "H 3.936 0.779 1.562", "H 3.064 -1.464 1.257", "H -0.203 -1.936 -1.313", "H 1.865 -1.081 -1.657", "H 1.660 0.818 -0.709", "H 1.094 0.785 -2.164", "H -2.613 -0.357 0.377", "H -2.499 -0.875 -1.072", "H -0.961 1.348 -3.291", "H -0.781 -0.137 -2.810"], "saddle 1": ["Si 0.899 -3.807 0.552", "O 0.099 -2.600 -0.209", "Si 0.429 -0.937 -0.439", "O -0.635 -0.327 0.692", "Si -0.903 -0.639 2.291", "O 1.982 -0.993 0.113", "Si 3.332 -0.223 0.625", "H 0.043 -0.929 -1.862", "O 0.787 0.962 -1.021", "O 1.191 1.948 -0.057", "F -0.195 2.106 -2.831", "O -2.855 1.191 -0.214", "O -2.738 1.535 -2.937", "O -1.121 3.056 0.765", "H 1.213 -3.461 1.964", "H 0.027 -5.009 0.548", "H 2.172 -4.150 -0.136", "H 0.376 -0.591 3.040", "H -1.522 -1.974 2.476", "H -1.823 0.405 2.794", "H 3.089 0.494 1.899", "H 3.848 0.721 -0.394", "H 4.361 -1.267 0.861", "H 0.302 1.507 -1.885", "H 0.323 2.323 0.268", "H -2.864 1.270 -1.199", "H -2.146 0.545 -0.021", "H -2.842 0.711 -3.436", "H -1.765 1.738 -2.967", "H -1.834 2.479 0.388", "H -1.231 3.916 0.332"], "intermediate 1": ["Si 1.095 -3.732 0.598", "O 0.100 -2.528 0.122", "Si 0.398 -0.861 -0.275", "O -0.697 -0.269 0.857", "Si -1.238 -0.968 2.255", "O 1.970 -0.914 0.257", "Si 3.371 -0.134 0.568", "H -0.019 -1.046 -1.686", "O 0.643 0.880 -0.942", "O 1.177 1.887 -0.059", "F -0.065 1.887 -2.956", "O -2.744 1.413 -0.090", "O -2.742 1.508 -2.856", "O -0.987 3.361 0.592", "H 1.712 -3.482 1.927", "H 0.289 -4.977 0.700", "H 2.191 -3.976 -0.378", "H -0.119 -1.539 3.041", "H -2.247 -2.021 1.990", "H -1.878 0.115 3.041", "H 3.275 0.677 1.806", "H 3.799 0.727 -0.561", "H 4.411 -1.175 0.776", "H 0.262 1.427 -2.043", "H 0.369 2.414 0.198", "H -2.785 1.397 -1.076", "H -2.041 0.771 0.146", "H -2.949 0.661 -3.280", "H -1.775 1.630 -2.988", "H -1.719 2.746 0.322", "H -1.056 4.120 -0.007"], "saddle 2": ["Si -1.927 1.920 0.142", "O -1.767 0.293 -0.024", "Si -0.655 -0.859 0.541", "O 0.431 0.214 1.242", "Si 0.994 0.453 2.777", "O -1.593 -1.573 1.711", "Si -3.095 -1.295 2.330", "H 0.391 -2.072 0.501", "O -0.349 -1.592 -0.944", "O -1.171 -0.987 -2.343", "F 2.549 -0.879 -3.783", "O 0.801 0.527 -3.071", "O 2.010 1.364 -0.818", "O 3.912 -0.551 -1.473", "H -3.269 2.291 -0.367", "H -1.814 2.336 1.561", "H -0.896 2.637 -0.649", "H -0.127 0.793 3.686", "H 1.671 -0.769 3.276", "H 1.959 1.574 2.722", "H -3.234 0.111 2.784", "H -3.270 -2.201 3.489", "H -4.142 -1.583 1.319", "H 2.738 0.708 -0.933", "H -1.790 -0.404 -1.861", "H 0.005 -0.049 -2.803", "H 1.696 -0.217 -3.467", "H 1.487 1.023 -0.065", "H 1.160 0.914 -2.222", "H 3.476 -0.775 -2.328", "H 3.818 -1.348 -0.929"], "the products' complex": ["Si 1.943 2.645 -0.968", "O 0.487 1.879 -0.859", "Si -0.338 0.562 -0.405", "O -1.539 0.292 -1.478", "Si -2.075 0.775 -2.971", "O 0.657 -0.737 -0.440", "Si 0.820 -2.204 -1.198", "H 2.001 -0.608 1.056", "O -0.913 0.798 1.085", "O 2.374 -0.580 1.955", "F -1.909 -1.163 2.170", "O -3.204 -1.861 -0.030", "O 0.342 -2.473 2.737", "O 1.022 1.683 2.870", "H 1.866 3.610 -2.087", "H 2.217 3.362 0.300", "H 3.014 1.652 -1.222", "H -3.168 -0.144 -3.357", "H -0.965 0.694 -3.949", "H -2.576 2.166 -2.896", "H 2.128 -2.757 -0.786", "H 0.783 -2.009 -2.666", "H -0.274 -3.111 -0.787", "H -1.347 -0.008 1.573", "H 2.002 0.250 2.333", "H -2.814 -1.231 -0.658", "H -2.752 -1.650 0.826", "H 1.055 -1.838 2.520", "H -0.496 -1.993 2.525", "H 0.272 1.479 2.265", "H 1.388 2.518 2.541"], "intermediate 2": ["Si 0.272 -2.993 -1.046", "O -0.113 -1.402 -1.125", "Si 0.726 0.030 -0.574", "O 0.204 -0.185 1.015", "Si 0.670 0.508 2.445", "O 2.240 -0.586 -0.895", "Si 3.789 -0.051 -0.763", "H -0.008 0.856 -1.549", "O -2.790 0.020 1.934", "O -2.305 -1.195 1.324", "F 1.484 1.601 -0.043", "O -2.506 -0.482 -2.093", "O -2.883 1.572 -0.233", "O -0.670 3.300 -0.058", "H 1.246 -3.378 -2.101", "H -0.971 -3.778 -1.255", "H 0.847 -3.358 0.275", "H 2.142 0.473 2.602", "H 0.059 -0.310 3.519", "H 0.186 1.902 2.573", "H 4.145 0.271 0.641", "H 4.031 1.140 -1.614", "H 4.664 -1.154 -1.231", "H -2.865 0.640 1.148", "H -1.354 -0.973 1.155", "H -3.194 -1.137 -1.903", "H -1.667 -0.892 -1.767", "H -2.727 0.905 -0.944", "H -2.088 2.153 -0.221", "H -0.725 3.726 0.810", "H 0.160 2.777 -0.026"]}, "run_times": ["search by a learned potential (OrbMol-v2) plus a model of solvation (31 atoms): 843 s on 32 vCPUs (AMD EPYC).", "convergence of saddles, with the descents to their ends, by B3LYP-D4 in C-PCM water, in PySCF, 3 runs (31 atoms): 764 to 1,505 s each on 16 vCPUs (AMD EPYC, Intel Xeon).", "relaxation of the lowest candidates by B3LYP-D4 in C-PCM water, in PySCF, 4 runs (31 atoms): 544 to 1,031 s each on 16 vCPUs (AMD EPYC, Intel Xeon).", "vibrations by B3LYP-D4 in C-PCM water, in PySCF, 6 runs (31 atoms): 679 to 1,063 s each on 32 vCPUs (AMD EPYC, Intel Xeon).", "search by a learned potential (OrbMol-v2) plus a model of solvation, 3 runs (14 to 18 atoms): 213 to 355 s each on 16 vCPUs (AMD EPYC).", "relaxation of the lowest candidates by B3LYP-D4 in C-PCM water, in PySCF, 2 runs (17 to 18 atoms): 175 to 395 s each on 8 vCPUs (AMD EPYC).", "vibrations by B3LYP-D4 in C-PCM water, in PySCF, 2 runs (17 to 18 atoms): 191 to 315 s each on 16 vCPUs (AMD EPYC).", "relaxation of the lowest candidates by B3LYP-D4 in C-PCM water, in PySCF, 3 runs (3 to 14 atoms): 17 to 152 s each on 4 vCPUs (AMD EPYC).", "vibrations by B3LYP-D4 in C-PCM water, in PySCF, 3 runs (3 to 14 atoms): 7 to 247 s each on 4 vCPUs (AMD EPYC).", "search by a learned potential (OrbMol-v2) plus a model of solvation, 2 runs (3 to 4 atoms): 10 to 60 s each on 4 vCPUs (AMD EPYC).", "def2-TZVPD single points in PySCF, in four functionals in SMD water, and in ωB97M-V also in C-PCM and a vacuum, 6 runs (31 atoms): 629 to 1,054 s each on 8 vCPUs (AMD EPYC, Intel Xeon).", "def2-TZVPD single points in PySCF, in four functionals in SMD water, and in ωB97M-V also in C-PCM and a vacuum, 5 runs (3 to 18 atoms): 18 to 286 s each on 4 vCPUs (AMD EPYC)."]}